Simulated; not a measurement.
{"formula": "LiYZnP2", "space_group": "P3m1", "property": "relaxed structure and formation energy", "method": {"name": "r²SCAN", "program": "dft", "known_error": "On compounds other than oxides and halides in our tests, it missed measured formation enthalpies by 0.06 eV per atom and volumes by 1.6% on average. Its competing phases and elements may have used any of our builds. Put on one zero, their energies agreed within 0.13 meV per atom in nine of ten, but about one magnetic run in fifty ended in another state."}, "notes": ["A learned potential took the relaxation's first steps, and DFT finished it. No distortion of lower symmetry was looked for, except any that an order of spins or orbitals brings, so the crystal may be unstable against one.", "The hull is built from a list of measured and predicted phases of these elements, in the same method. Most of those were relaxed by a learned potential and then loosely by DFT, which in a few left the potential's cell as it was.", "In our tests the cohesive energies of 22 transition metals missed by 0.4 eV per atom on average, and a compound carries its elements' errors in proportion.", "A label such as P1 counts that element's sites, in the structure's order.", "Our list of phases has no other structure of this formula, so none was compared."], "structure": {"cell": {"a": 4.027, "c": 6.579}, "sites": [["Li", "1a", 0, 0, 0], ["Y", "1b", "1/3", "2/3", 0.3602], ["Zn", "1c", "2/3", "1/3", 0.7536], ["P", "1a", 0, 0, 0.6219], ["P", "1c", "2/3", "1/3", 0.1213]], "relaxed_in": "r²SCAN", "before_relaxation": {"source": "a calculated one, made by putting other elements into a structure from the Materials Project or the Crystallography Open Database and relaxing it with the learned potential PET-OMat", "space_group": "P3m1", "cell": {"a": 4.041, "c": 6.597}, "sites": [["Li", "1a", 0, 0, 0], ["Y", "1b", "1/3", "2/3", 0.3602], ["Zn", "1c", "2/3", "1/3", 0.7524], ["P", "1a", 0, 0, 0.6196], ["P", "1c", "2/3", "1/3", 0.1226]]}}, "values": {"formation_energy_eV_per_atom": -1.112, "energy_above_hull_meV_per_atom": 31, "cohesive_energy_eV_per_atom": 3.9, "band_gap_eV": 0.76, "gap_is_direct": false, "least_direct_gap_eV": 1.76, "density_g_per_cm3": 4.01, "volume_Å3_per_atom": 18.48, "magnetic_order": "none", "dimensions_of_bonding": 3, "is_polar": true, "nearest_neighbours_Å": {"Zn–P": 2.42, "Li–P": 2.46, "Y–P": 2.81}, "neighbours": {"Li": "4 P (3 at 2.46 and 1 at 2.49 Å), 3 Zn at 2.83 Å and 3 Y at 3.32 Å [LiP₄ tetrahedron]", "Y": "6 P (3 at 2.81 and 3 at 2.89 Å) and 3 Li at 3.32 Å [YP₆ octahedron]", "Zn": "4 P (1 at 2.42 and 3 at 2.48 Å) and 3 Li at 2.83 Å [ZnP₄ tetrahedron]", "P1": "3 Zn at 2.48 Å, 1 Li at 2.49 Å and 3 Y at 2.89 Å", "P2": "1 Zn at 2.42 Å, 3 Li at 2.46 Å and 3 Y at 2.81 Å"}, "shortest_distances_of_other_pairs_Å": {"Y–Zn": 3.48}, "lowest_mixture_of_other_formulas": [{"formula": "LiZnP", "space_group": "F-43m", "share_of_atoms": 0.6, "formation_energy_eV_per_atom": -0.656, "structure_is_from": "the Materials Project"}, {"formula": "YP", "space_group": "Fm-3m", "share_of_atoms": 0.4, "formation_energy_eV_per_atom": -1.872, "structure_is_from": "the Materials Project"}], "energy_above_that_mixture_meV_per_atom": 31}, "notes_on_the_results": {"notes": ["Through its 4 P, Li shares edges with 3 Y and 3 Zn, and corners with 6 Li (Li–P–Li 110°) and 6 Y. Through its 6 P, Y shares edges with 3 Li, 6 Y and 3 Zn, and corners with 6 Li and 6 Zn. Through its 4 P, Zn shares edges with 3 Li and 3 Y, and corners with 6 Y and 6 Zn (Zn–P–Zn 108°).", "The formation energy is relative to bcc Li, hcp Y (ferromagnetic in r²SCAN, unlike the real metal; the moments lower that metal by about 40 meV per Y atom), hcp Zn and black P (measured enthalpies usually start from red P or else from white P, which lies higher).", "No moments survive from a start with parallel spins.", "The band gap is indirect, from Γ to L. The least direct gap lies at L.", "At its size, the gap in r²SCAN is typically 20 to 40% too narrow, by our tests, and can be under half the real one."]}, "run_times": {"relaxation_and_ground_state": ["The learned potential PET-MAD, first guess at the structure, which DFT may not use (5 atoms): 14 s on 4 vCPUs (Intel Xeon).", "r²SCAN single point, 3 runs (5 atoms): from 12 s (450 k-points) to 14 s (576 k-points) on 4 vCPUs (Intel Xeon), summing to 39 s.", "r²SCAN relaxation (5 atoms, 243 k-points, 5 steps): 9 s on 4 vCPUs (Intel Xeon).", "r²SCAN single point with band energies, 3 runs (5 atoms, 288 k-points): from 7 s (bands at 15 k-points) to 24 s (bands at 174 k-points) on 4 vCPUs (Intel Xeon), summing to 39 s.", "Together these used 6.7 vCPU-minutes."]}}